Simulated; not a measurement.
{"formula": "Cu5AuZn4", "space_group": "P4/mmm", "property": "plasma frequency and Fermi velocity", "method": {"name": "r²SCAN", "program": "The DFT code and BoltzTraP2 26.3.1", "known_error": "In our tests on 28 metals, its plasma frequencies missed the measured ones by 13% in the median and were mostly too high, most of all in the magnets Fe and FeSn, at 1.7 and 2.6 times the measured."}, "notes": ["BoltzTraP2 interpolated the bands from 1020 irreducible k-points. The sums over the Fermi surface are at 300 K, without spin–orbit coupling. The plasma frequency is Drude's, unscreened. All electrons are taken to have one mean free path λ, which isn't calculated. Correlations that make electrons heavier are left out."], "values": {"plasma_frequency_eV": 8.38, "rms_fermi_velocity_1e5_m_per_s": 11.8, "resistivity_times_mean_free_path_1e-16_ohm_m2": 8.46, "lowest_plasma_frequency_eV": 7.85, "highest_plasma_frequency_eV": 8.64, "resistivity_times_mean_free_path_along_best_axis_1e-16_ohm_m2": 7.79, "resistivity_times_mean_free_path_along_worst_axis_1e-16_ohm_m2": 10.2}, "structure": {"cell": {"a": 2.964, "c": 14.626}, "sites": [["Cu", "1a", 0, 0, 0], ["Cu", "2g", 0, 0, 0.1945], ["Cu", "2g", 0, 0, 0.3858], ["Au", "1d", 0.5, 0.5, 0.5], ["Zn", "2h", 0.5, 0.5, 0.0971], ["Zn", "2h", 0.5, 0.5, 0.2914]], "relaxed_in": "r²SCAN", "starting_structure": "a calculated one from the Alexandria database"}, "ground_state": {"method": "r²SCAN", "program": "dft", "energy_above_hull_meV_per_atom": 25, "magnetic_order": "none"}, "notes_on_the_results": {"notes": ["The plasma frequency is 8.64 eV in the ab plane and 7.85 along c, with a root mean square of 8.38. On their own k-mesh, these sums have 0.25 states per eV and atom at the Fermi level.", "The resistivity times λ is 7.79 × 10⁻¹⁶ Ω m² in the ab plane and 10.2 along c, with a harmonic mean of 8.46."]}, "run_times": {"this_property": ["r²SCAN single point with band energies (10 atoms, 507 k-points, bands at 77 k-points): 10 s on 4 vCPUs (AMD EPYC).", "r²SCAN single point with band energies, 6 runs (10 atoms, 507 k-points): from 9 s (bands at 162 k-points) to 25 s (bands at 1,020 k-points) on 16 vCPUs (AMD EPYC), summing to 1.7 min.", "BoltzTraP2, band interpolation and Boltzmann transport, 4 runs (10 atoms, 8 bands): from 16 s (162 irreducible k-points) to 23 s (1,020 irreducible k-points) on 4 vCPUs (AMD EPYC), summing to 73 s.", "Together these used 33 vCPU-minutes."]}}